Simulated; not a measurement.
{"subject": "Segregation of Ta in place of Si to the Σ5 (310)[001] symmetric tilt boundary of NiSi2 (fluorite)", "series": ["Guests in place of Si at the Σ5 (310)[001] symmetric tilt boundary of NiSi2 (fluorite), in which the guest changes", "Ta in place of Si at the grain boundaries of NiSi2 (fluorite), in which the boundary changes"], "method": "Plane-wave PAW r²SCAN, at a cutoff of 480 eV, with no spin–orbit coupling, zero-point energy or entropy. The periodic cell has 168 sites and one guest for every 0.92 nm² of the boundary, 10.1 Å from its images. Its size is fixed, and its second boundary, whose atoms are held, is 12.3 Å away. The learned potential PET-MAD proposed forms at the boundary from 91 starts. r²SCAN relaxed 8 of those forms, mostly the likeliest to be lowest. The perfect crystal, in a cell of 96 sites, was searched likewise. Throughout, the perfect crystal included, the guest replaces one Si atom. It may prefer another sort of site, which isn't compared here. A guest beside a vacancy wasn't tried, and a large one may lie lower there. Relaxations ran to 0.015 eV/Å, looser than the program's default, on 4 k-points with a Gaussian smearing of 0.25 eV. Each energy is a single point on 28 k-points, at a smearing of 0.15 eV, with a search for lower electronic states, extrapolated to no smearing. In those the program solves a few k-points and interpolates to the rest, which isn't its default, and the search's trials take a coarser mesh. The other cells' meshes are about as dense. The other methods are such single points on r²SCAN's lowest structures, scaled to their own volume of NiSi2: PBEsol (360 eV, lengths × 1.0007) and RPBE (360 eV, lengths × 1.0174). Neighbours are an element's atoms up to 1.25 times as far as its nearest. A segregation energy is a form's energy less that of the guest's lowest form in the perfect crystal, so a negative one means that the boundary binds it. Whether the guest would dissolve or precipitate isn't tested.", "known_errors": "In our tests on 6 cases in conducting compounds, twice the area moved the lowest segregation energy by 0.03 eV on average (3% of the mean size, and at most 0.05 eV), and the change in the work of separation by 0.02 eV on average (2% of the mean size, and at most 0.03 eV). Harder searches on other potentials found a form over 0.05 eV lower, in the bulk or at the boundary, in 1 of 20 random cases, and on the faces in 1 of 20. The wider cells were of NiAl, RuAl and TiN, the searches were in those, ZrN and TaN, and neither had a silicide or an antisite. ", "lab_check": "Too few measurements could be compared to pass or fail our segregation energies in conducting compounds. Against the only one, a loosely measured free energy in NiAl, r²SCAN bound the guest too strongly, by 438% of the measured size.", "clean_boundary": {"method": "r²SCAN", "crystal": "fluorite", "sigma": 5, "disorientation_deg": 36.87, "energy_J_m2": 0.841, "excess_volume_A": 0.36, "roomiest_hole_radius_A": 2.58, "roomiest_hole_radius_in_the_bulk_A": 2.33, "repeat_in_coincidence_cells": 1, "found_by": "A search of 4,698 trials on interatomic potentials, ranked by the learned PET-MAD, varied the grains' slide, the boundary's number of atoms and its repeat, at the crystal's composition. r²SCAN relaxed the lowest candidates, and this is the lowest of those that ended soundly, or the simplest that ties with it."}, "in_the_perfect_crystal": [{"form": "off its site, with one Si site left empty 2.4 Å away", "r²SCAN": {"site_without_the_guest": {"neighbours": "4 Ni at a mean 2.33 Å and 6 Si at a mean 2.69 Å", "Voronoi_volume_A3": 14.0}, "guest_off_that_site_A": 2.39, "guest_to_neighbours_A": {"Si": [2.45, 2.49, 2.49, 2.49, 2.49, 2.49, 2.49], "Ni": [2.78, 2.78, 2.78, 2.85, 2.85, 2.86]}, "guest_Voronoi_volume_A3": 12.8, "largest_move_of_the_host_A": 0.19, "guest_Bader_charge_e": 0.9}}], "at_the_boundary": [{"form": "off its site, 0.9 Å from the plane, with one Si site left empty 2.5 Å away", "such_places_per_nm2": 2.18, "r²SCAN": {"site_without_the_guest": {"neighbours": "3 Ni at a mean 2.27 Å and 6 Si at a mean 2.63 Å", "Voronoi_volume_A3": 14.0}, "guest_off_that_site_A": 2.48, "guest_to_neighbours_A": {"Si": [2.48, 2.51, 2.51, 2.54, 2.58, 2.61, 2.65], "Ni": [2.68, 2.71, 2.87, 2.89, 2.93, 2.99]}, "guest_Voronoi_volume_A3": 13.5, "largest_move_of_the_host_A": 0.28, "guest_Bader_charge_e": 1.1, "segregation_energy_eV": -1.14}}, {"form": "off its site, 0.9 Å from the plane, with one Si site left empty 2.7 Å away", "such_places_per_nm2": 2.18, "r²SCAN": {"site_without_the_guest": {"neighbours": "4 Ni at a mean 2.42 Å and 4 Si at a mean 2.54 Å", "Voronoi_volume_A3": 14.0}, "guest_off_that_site_A": 2.71, "guest_to_neighbours_A": {"Si": [2.5, 2.5, 2.53, 2.53, 2.54, 2.54, 2.59], "Ni": [2.76, 2.77, 2.82, 2.87, 2.91, 3.06]}, "guest_Voronoi_volume_A3": 13.3, "largest_move_of_the_host_A": 0.3, "guest_Bader_charge_e": 1.05, "segregation_energy_eV": -0.71}}, {"form": "off its site, on the plane, with one Si site left empty 2.4 Å away", "such_places_per_nm2": 2.18, "r²SCAN": {"site_without_the_guest": {"neighbours": "3 Ni at a mean 2.33 Å and 6 Si at a mean 2.64 Å", "Voronoi_volume_A3": 14.8}, "guest_off_that_site_A": 2.43, "guest_to_neighbours_A": {"Si": [2.53, 2.57, 2.62, 2.62, 2.74, 2.75, 2.78, 3.03], "Ni": [2.63, 2.79, 2.92, 3.07]}, "guest_Voronoi_volume_A3": 15.2, "largest_move_of_the_host_A": 0.3, "guest_Bader_charge_e": 1.14, "segregation_energy_eV": -0.69}}, {"form": "off its site, on the plane, with one Si site left empty 2.6 Å away", "such_places_per_nm2": 2.18, "r²SCAN": {"site_without_the_guest": {"neighbours": "3 Ni at a mean 2.31 Å and 6 Si at a mean 2.65 Å", "Voronoi_volume_A3": 14.9}, "guest_off_that_site_A": 2.57, "guest_to_neighbours_A": {"Si": [2.53, 2.57, 2.6, 2.6, 2.73, 2.76, 2.85, 2.93], "Ni": [2.64, 2.79, 2.94, 3.04]}, "guest_Voronoi_volume_A3": 15.3, "largest_move_of_the_host_A": 0.23, "guest_Bader_charge_e": 1.15, "segregation_energy_eV": -0.63}}, {"form": "off its site, on the plane, with one Si site (the roomiest) left empty 2.6 Å away", "such_places_per_nm2": 2.18, "r²SCAN": {"site_without_the_guest": {"neighbours": "1 Ni at a mean 2.19 Å and 4 Si at a mean 2.41 Å", "Voronoi_volume_A3": 16.1}, "guest_off_that_site_A": 2.61, "guest_to_neighbours_A": {"Si": [2.53, 2.55, 2.58, 2.58, 2.74, 2.76, 2.78, 3.02, 3.1], "Ni": [2.68, 2.8, 2.87, 3.21, 3.22]}, "guest_Voronoi_volume_A3": 15.1, "largest_move_of_the_host_A": 0.23, "guest_Bader_charge_e": 1.12, "segregation_energy_eV": -0.48}}, {"form": "in place of Si, 1.2 Å from the plane", "such_places_per_nm2": 2.18, "r²SCAN": {"site_without_the_guest": {"neighbours": "3 Ni at a mean 2.33 Å and 6 Si at a mean 2.72 Å", "Voronoi_volume_A3": 16.0}, "guest_off_that_site_A": 0.43, "guest_to_neighbours_A": {"Ni": [2.5, 2.6, 2.7, 3.0], "Si": [2.57, 2.63, 2.64, 2.74, 2.76, 2.85, 3.0]}, "guest_Voronoi_volume_A3": 16.6, "largest_move_of_the_host_A": 0.33, "guest_Bader_charge_e": 1.22, "segregation_energy_eV": -0.33}}, {"form": "in place of Si, 3.6 Å from the plane (the tightest site)", "such_places_per_nm2": 2.18, "r²SCAN": {"site_without_the_guest": {"neighbours": "4 Ni at a mean 2.30 Å and 6 Si at a mean 2.69 Å", "Voronoi_volume_A3": 13.7}, "guest_to_neighbours_A": {"Ni": [2.33, 2.39, 2.41, 2.44], "Si": [2.68, 2.69, 2.72, 2.72, 2.73, 2.73]}, "guest_Voronoi_volume_A3": 14.6, "largest_move_of_the_host_A": 0.13, "guest_Bader_charge_e": 1.34, "segregation_energy_eV": 0.6}}], "lowest_form": {"segregation_energy_eV": {"r²SCAN": -1.14, "PBEsol": -1.16, "RPBE": -1.11}, "agreement": "The methods agree on the sign. In r²SCAN, PBEsol and RPBE the boundary binds the guest. They span 0.05 eV, or 4% of the largest."}, "cohesion": {"method": "The cell is parted at the weakest cut that was found for the clean boundary (others may be as weak) by 13 Å of vacuum, with a dipole correction, and relaxed. The change in the work of separation is the guest's energy on the faces less that in its lowest form at the boundary (Rice and Wang's measure), so a positive one strengthens it and a negative one embrittles it. This is ideal brittle parting, with no plasticity, and it matters only as far as the guest gathers there. r²SCAN relaxed 8 of the potential's forms on the faces.", "lab_check": "Too few measurements could be compared to pass or fail our changes to cohesion in conducting compounds. r²SCAN had the right sign for 0 of 2 guests that mechanical tests find to strengthen NiAl's boundaries, or for 2 of 2 with the guest left where the cut finds it. No other compound was checked.", "doubts": ["Some of these results are doubtful; see the notes after them."], "with_the_guest_in_its_lowest_form_on_or_just_under_either_face": {"form": "2.9 Å beneath the outermost plane of a face that ends in Si, with one Si site left empty 2.5 Å away", "r²SCAN": {"site_without_the_guest": {"neighbours": "2 Ni at a mean 2.35 Å and 4 Si at a mean 2.54 Å"}, "guest_off_that_site_A": 2.54, "guest_to_neighbours_A": {"Si": [2.48, 2.49, 2.59, 2.6, 2.64, 2.68, 2.77], "Ni": [2.61, 2.81, 2.81, 2.85, 2.97]}, "guest_Voronoi_volume_A3": 14.7, "largest_move_of_the_host_A": 0.77, "guest_Bader_charge_e": 1.12, "change_in_work_function_eV": 0.17}, "at_this_coverage": {"r²SCAN": {"J_m2": 0.17, "percent_of_the_clean_work": 7.1}}, "on_another_form": "In PBEsol the change is that of another of r²SCAN's forms there, which lies lower in that method."}, "with_the_guest_left_where_that_cut_finds_it": "That cut misses the guest, which stays 2.0 Å under a face.", "notes_on_the_results": {"doubts": ["A form that counts on the faces moves three or more of the host's atoms by over 0.6 Å in this narrow cell, so its energy may depend on the coverage. ", "So its faces are metastable, and the value of a guest that disturbs them is unsure by up to about 0.9 eV."]}}, "structure": {"about": "The lowest form at the boundary, relaxed in r²SCAN, in Å, from the guest outwards. The boundary is normal to z.", "cell": [[5.386, 8.516, 0.0], [-5.386, 8.516, 0.0], [0.0, 0.0, 24.56]], "atoms": "Ta 0.00 0.00 0.00; Si -1.57 0.19 -1.91; Si 1.45 0.85 1.86; Si -0.09 2.24 -1.13; Si 1.63 0.47 -1.89; Si -1.56 0.97 1.80; Si -1.47 -1.81 1.18; Si 1.39 -2.08 -0.87; Ni -1.20 -2.16 -1.04; Ni 2.70 -0.21 0.10; Ni -0.13 -0.77 2.76; Ni -2.87 -0.29 0.04; Ni -0.06 2.75 1.01; Ni 0.18 -1.15 -2.75; Si 1.46 2.97 -2.79; Si -1.47 -4.12 0.21; Si -1.46 3.05 -2.82; Si 4.04 0.14 -1.77; Si -3.99 0.41 -1.88; Si 1.44 -4.20 0.28; Si 3.99 0.89 1.77; Si 3.95 -1.74 1.15; Si 1.45 4.29 0.25; Si 1.25 -2.47 3.59; Si -4.10 0.92 1.73; Si 1.24 3.39 2.80; Si 1.26 0.03 4.41; Si -1.27 -2.92 -3.35; Si -1.38 3.42 2.78; Si -1.23 -0.41 -4.44; Si -4.11 -1.76 1.24; Si -1.39 -2.48 3.67; Si -1.43 0.06 4.43; Ni -2.65 1.25 -3.64; Si -1.50 4.43 0.18; Si 1.44 -0.40 -4.46; Ni 2.81 1.27 -3.65; Si 1.41 -2.94 -3.52; Ni 2.64 1.73 3.62; Ni 2.67 -3.41 2.10; Ni -2.78 1.74 3.61; Ni -2.80 -3.41 2.12; Ni 2.56 -3.93 -1.80; Ni -2.78 -3.90 -1.79; Si -1.27 2.12 -5.29; Ni 0.05 3.83 -4.44; Si 1.41 2.13 -5.29; Ni -0.06 -5.78 1.07; Si 1.26 -5.04 2.81; Si 3.97 0.05 4.43; Si -1.39 -5.08 2.79; Si -3.96 -0.42 -4.52; Si -4.09 0.05 4.44; Si 1.29 2.61 5.31; Si -1.45 2.61 5.31; Si 4.14 -0.41 -4.49; Ni -0.07 0.91 6.10; Ni -0.09 -4.19 4.52; Ni 2.63 -1.62 5.35; Ni 0.08 0.44 -6.17; Ni -2.56 -2.13 -5.25; Ni -0.09 4.30 4.53; Ni -2.75 -1.63 5.37; Si -1.36 -5.48 -2.75; Ni 2.78 -2.12 -5.25; Si 1.36 -5.57 -2.73; Ni 0.04 -4.65 -4.41; Si -0.12 -6.49 -0.98; Ni -1.24 6.39 -1.08; Si 1.21 6.40 -1.10; Si -1.32 5.55 -3.40; Si 1.43 5.52 -3.59; Si -4.00 2.15 -5.28; Si 1.27 -3.32 6.16; Si 1.27 -0.75 7.00; Si 1.26 6.00 3.74; Si -1.39 -0.76 7.01; Si -1.41 -3.33 6.21; Si -1.41 6.03 3.67; Si -1.27 -1.25 -6.98; Si 1.45 -1.25 -6.98; Si -1.26 -3.81 -6.09; Si 1.42 -3.80 -6.07; Si -1.28 4.72 -6.08; Si 1.43 4.71 -6.08; Ni 0.14 7.28 -2.90; Ni -2.63 3.00 -6.93; Si 1.27 -5.88 5.30; Ni 2.76 3.00 -6.93; Si -1.44 -5.89 5.32; Si -1.27 1.31 -7.86; Si 3.99 -0.76 7.00; Si -3.92 -1.24 -6.97; Si 1.43 1.31 -7.86; Si 1.25 1.77 7.81; Si -1.44 1.79 7.78; Si -4.11 -0.75 7.01; Si 1.27 5.18 6.20; Si 4.10 -1.24 -6.98; Ni -0.05 7.71 2.78; Si -1.42 5.19 6.19; Ni -0.03 -2.46 7.87; Ni 2.59 3.50 7.02; Ni 0.10 -2.95 -7.76; Ni -2.80 3.51 7.01; Si -1.25 -6.37 -5.29; Si 3.95 1.78 7.78; Si -3.95 1.31 -7.88; Si 4.11 1.31 -7.88; Si -4.13 1.78 7.81; Ni 2.62 0.12 8.65; Ni -2.61 -0.36 -8.69; Ni -2.77 0.13 8.65; Ni 2.77 -0.36 -8.69; Si -1.24 3.87 -8.56; Si 1.40 3.85 -8.60; Ni 0.10 5.58 -7.75; Si -1.41 -4.15 8.69; Ni -0.07 -7.60 6.09; Ni -0.15 2.59 9.40; Si -1.39 -1.55 9.55; Ni 0.08 2.15 -9.53; Si 1.39 -1.65 9.53; Si -1.25 -2.06 -9.48; Si -1.42 4.37 8.68; Si 1.41 -2.07 -9.50; Si -1.24 -4.65 -8.57; Si 1.40 -4.67 -8.61; Si 1.31 -4.18 8.89; Ni -0.04 6.06 7.86; Si 1.31 4.33 8.89; Ni 0.08 -8.05 -6.20; Si -3.99 -1.65 9.53; Si 4.00 -1.55 9.55; Si -3.97 -2.07 -9.50; Si -1.47 0.95 10.40; Si -1.29 0.42 -10.56; Si 1.41 1.21 10.49; Si 1.47 0.43 -10.55; Ni -0.15 -5.92 9.40; Ni -2.61 -3.77 -10.17; Si 3.91 0.95 10.40; Ni 2.78 -3.77 -10.17; Si -3.92 0.43 -10.55; Ni -2.56 -3.22 10.49; Si -3.98 1.21 10.49; Si 0.13 -0.63 11.28; Ni 0.07 -1.41 -11.24; Si 4.09 0.42 -10.56; Ni 2.83 -3.22 10.49; Ni 0.09 -6.36 -9.55; Si -1.25 6.46 -9.47; Si -1.30 3.09 -11.05; Si 1.43 3.07 -11.16; Si -1.25 3.45 11.17; Ni 1.24 3.47 11.19; Si -1.25 -5.06 11.17; Ni 1.24 -5.04 11.19; Si -1.30 -5.42 -11.05; Si -1.43 -2.95 -12.03; Si 1.44 -5.44 -11.16; Si 1.49 -3.09 -12.09; Ni -2.55 1.60 -12.21; Ni 2.83 1.60 -12.21; Ni 0.07 7.10 -11.24; Si -1.43 5.56 -12.03; Si 1.49 5.43 -12.09; Si 0.13 7.89 11.28"}, "run_times": ["relaxations with the learned potential PET-MAD, which propose the guest's sites, 3 runs (96 to 168 atoms): 49 to 730 s each on 16 vCPUs (AMD EPYC, Intel Xeon).", "r²SCAN relaxation, 14 runs (96 to 168 atoms): 52 to 1,374 s each on 8 vCPUs (AMD EPYC, AMD EPYC 9755, Intel Xeon 6975P-C).", "r²SCAN single point, with a search for lower electronic states, in the DFT code, 2 runs (96 atoms): 416 to 520 s each on 8 vCPUs (AMD EPYC, AMD EPYC 9755).", "PBEsol stresses of the perfect crystal, for its lattice, in the DFT code (3 atoms): 6 s on 16 vCPUs (AMD EPYC).", "PBEsol single point, with a search for lower electronic states, in the DFT code, 2 runs (96 atoms): 155 to 239 s each on 8 vCPUs (AMD EPYC, AMD EPYC 9755).", "RPBE stresses of the perfect crystal, for its lattice, in the DFT code (3 atoms): 6 s on 16 vCPUs (AMD EPYC).", "RPBE single point, with a search for lower electronic states, in the DFT code, 2 runs (96 atoms): 210 to 248 s each on 8 vCPUs (AMD EPYC, AMD EPYC 9755).", "r²SCAN single point, with a search for lower electronic states, in the DFT code, 3 runs (168 atoms): 38 to 66 s each on one H100.", "r²SCAN single point, with a search for lower electronic states, in the DFT code, 7 runs (168 atoms): 587 to 1,853 s each on 16 vCPUs (AMD EPYC, AMD EPYC 9755, Intel Xeon Platinum 8124M).", "PBEsol single point, with a search for lower electronic states, in the DFT code, 3 runs (168 atoms): 20 to 36 s each on one H100.", "PBEsol single point, with a search for lower electronic states, in the DFT code, 2 runs (168 atoms): 21 to 25 s each on one H200.", "RPBE single point, with a search for lower electronic states, in the DFT code, 3 runs (168 atoms): 25 to 28 s each on one H100.", "RPBE single point, with a search for lower electronic states, in the DFT code, 2 runs (168 atoms): 23 s each on one H200.", "r²SCAN relaxation (168 atoms): 20 s on one H200.", "r²SCAN relaxation, 16 runs (168 atoms): 13 to 31 s each on one H100.", "r²SCAN single point, with a search for lower electronic states, in the DFT code (168 atoms): 51 s on one H200."]}